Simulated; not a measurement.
{"fragment": "H2", "formula": "H2", "covered_by": "Cl*, 14 in the cell, or 8.8 a nm²", "face": "MnP-type RhSi(011)", "about": "Part of a network of reactions for the thermal atomic layer deposition of RhSi on itself. The slab was cut from the crystal at rev-vdW-DF2's lattice (a = 5.570, b = 3.107, c = 6.393 Å), and is 7.0 Å thick, with its lowest 50% of atoms held and Si outermost. In rev-vdW-DF2 it had the lowest surface energy of 38 endings of 9 low-index faces that aren't polar, each in its smallest cell, at chemical potentials midway between those of the film's equilibria with its two neighbouring solids. In rev-vdW-DF2's tests of this slab with Cl, CO and an adatom, a finer k-mesh than the energies' moved an energy of adsorption by up to 0.02 eV (1.2%), and more held layers by 0.05 eV (3.8%), where the percentages are of those energies' mean size. The film is taken to be this form of the crystal, though it may grow in another, or be amorphous.", "method": "Plane-wave PAW DFT in our DFT code. rev-vdW-DF2 made the structures and vibrations, from starts that learned potentials proposed, and r²SCAN+rVV10, optB88-vdW and RPBE are single points on those structures. optB88-vdW is close kin to rev-vdW-DF2, so their agreement shows little. RPBE has no dispersion, so it binds large fragments too weakly, to the slab and to each other. A star marks what is adsorbed. Energies are electronic, with no zero-point energy unless they say so. PET-MAD ran with D3 dispersion. The slab is Rh48Si48, with its lowest 48 atoms held, in a cell of 1.58 nm² by 25 Å, with a dipole correction. Its k-mesh is 2×2 shifted for structures and 2×2 shifted for energies, which are extrapolated from a Gaussian smearing of 0.2 eV. Each energy had a search for lower electronic states. rev-vdW-DF2's also tested for a magnet, and the other methods have spin only where it found one. In a bond or a structure the slab's atoms are marked (s) and the layer's (l), and z is from the slab's highest atom under the layer alone. Atoms count as bonded within 1.22 times the sum of their covalent radii plus 0.1 Å, and hollows of different stacking aren't told apart. Wavenumbers are with the slab held still, so by the reduced mass the stretch of a bond to one of its atoms is too low, by up to about half where that atom is much the lighter. The layer is held still too, so the stretch of a heavy atom's bond to one of its light atoms can be several times too low. The layer's copies are spectators, and whatever the equation names is added to them. Every structure has that same count, which stay whole on the slab but are arranged anew, and its energy is taken against the layer alone, as its own search arranged it, which needn't be the lowest way. What is added can squeeze the spectators into the rest of a small cell, which can cost more than on a wide face at this coverage. Only a metal atom that is added, bare or in a complex, may bond to spectators, and not if one of its ligands is their like. Any other bond to one counts as another species, and so as another step. Whether such a layer would form, or last at a process's temperature, isn't tested here.", "the_layer_alone_in_rev-vdW-DF2": {"copies_by_their_bonds": {"Cl to 1 Si": 8, "Cl to 2 Rh": 6}}, "known_errors": ["Against 9 binding energies of H, O and small molecules on Ru, Rh and Ir, derived from measurements, the mean absolute error was 0.33 eV (29% of the mean size) in rev-vdW-DF2, 0.49 (43%) in r²SCAN+rVV10, 0.33 (29%) in optB88-vdW and 0.29 (25%) in RPBE. In rev-vdW-DF2, all of them were too strong. RPBE's error is mostly that of NH₃ and two alkanes, which it binds too weakly or not at all. In rev-vdW-DF2, 7 differences between them of over 0.2 eV (0.61 on average) were 25% off, and 100% had the right sign. So rev-vdW-DF2 missed our pass mark (0.2 eV and 25%, with differences under 50% off and 85% right in sign). Trends between faces are barely tested. No measured case had a halogen, a precursor or a large ligand, or was on Mo or a compound.", "That check is of clean faces. Among spectators only two values were checked, water's binding among O on Ru and CO's barrier to burning among O on Rh (with 0.44 of a layer, against the measured 0.5), and the mean absolute error was 0.18 eV (20% of the mean size) in rev-vdW-DF2, 0.33 (37%) in r²SCAN+rVV10, 0.18 (21%) in optB88-vdW and 0.27 (30%) in RPBE. These are too few for a pass.", "A lower arrangement may exist. A fragment that is no step's reactant has seldom had such a start.", "Of 161 random states and tops on covered faces, a search twice as long from another seed found one lower by over 0.1 eV for 29 (18%), by 1.12 eV at most, and only a higher one for 25. It found one for 1 of the 2 that had none.", "In 14 random cases with no spin in the narrower cells, VASP's r²SCAN+rVV10 gave the saddles' heights over their two ends within 0.008 eV of this program's on average (1.0% of their mean size), and 0.04 eV at worst."], "search": "The learned potential PET-MAD relaxed 56 starts, and then 32 changes to the lowest. The starts brought the free molecule down onto the layer or into a hole in it, or took its poses from the clean face, so a lower form may lie behind a barrier. Some were set aside, as it left the surface (14 starts). Another learned potential relaxed the lowest again. DFT relaxed 4 of the proposed structures.", "reaction": "H2(g) → H2*", "its_energy_eV": {"covered": {"rev-vdW-DF2": -0.14, "r²SCAN+rVV10": -0.22, "optB88-vdW": -0.09, "RPBE": 0.19, "range": "0.41 eV, 256% of their mean size (0.13 eV without RPBE)", "signs": "differ, but only by RPBE's"}, "clean": {"rev-vdW-DF2": -0.05, "r²SCAN+rVV10": -0.05, "optB88-vdW": -0.07, "RPBE": 0.01}}, "rise_from_the_clean_face_eV": {"rev-vdW-DF2": -0.09, "r²SCAN+rVV10": -0.16, "optB88-vdW": -0.02, "RPBE": 0.18, "range": "0.34 eV, 302% of their mean size (0.14 eV without RPBE)", "signs": "differ, but only by RPBE's"}, "entrance": "PET-MAD pressed the molecule through the layer onto the slab and lifted it off in several ways, and DFT relaxed only the highest point of the lowest one or two, with the height of its centre held and springs that keep its bonds from stretching far, which can raise it. A point whose layer then moved by over 0.8 Å is passed over, so the easiest way in may be lower. It lay 3.6 Å from the slab, and at -0.01 eV against the free molecule in rev-vdW-DF2. So no clear barrier over the gas was seen, but the potential may hide one further in.", "in_rev-vdW-DF2": {"bonded": "H to 1 Rh (×2)", "bonded_on_the_clean_face": "no bond to the slab", "bonds_to_the_slab_Å": {"H1–Rh(s)": [1.87], "H2–Rh(s)": [1.86]}, "own_bonds_Å": {"H1–H2": 0.83}, "bader_charge_e": 0.04, "bader_charges_e": {"H1": 0.02, "H2": 0.03}, "work_function_eV": {"the_layer_alone": 6.07, "with_it": 6.03}, "wavenumbers_cm-1": "262 421 483 696 1222 3183", "to_the_nearest_spectators_Å": ["H2–Cl(l) 2.66", "H2–Cl(l) 2.92", "H2–Cl(l) 3.14"], "structure_Å": "H1 0.00 0.00 0.69; H2 -0.75 0.18 1.00; Rh(s) -0.92 0.65 -0.80; Cl(l) -3.18 0.22 2.07; Cl(l) -0.44 2.90 2.01; Cl(l) -1.72 -2.81 1.03"}, "notes": ["H2* is bound differently on the clean face (no bond to the slab), so the two faces' values are of unlike states."], "run_times": ["a search for a fragment's layers with the learned potential PET-MAD (116 atoms): 2,883 s on 16 vCPUs (AMD EPYC).", "anneals by molecular dynamics, and relaxations with a learned potential, and not DFT (110 atoms): 41 s on one shared H100.", "relaxations with a learned potential, and not DFT, 2 runs (110 to 112 atoms): 1 s each on one shared H100.", "rev-vdW-DF2 relaxation of a slab in our DFT code, 9 runs (110 to 112 atoms): 76 to 680 s each on 16 vCPUs (AMD EPYC, Intel Xeon).", "rev-vdW-DF2 single point on a slab in our DFT code, with a search for lower electronic states, 7 runs (110 to 112 atoms): 44 to 465 s each on 16 vCPUs (AMD EPYC, Intel Xeon).", "a search for a fragment's poses with the learned potential PET-MAD (98 atoms): 205 s on 16 vCPUs (AMD EPYC).", "a search for a fragment's poses among spectators with the learned potential PET-MAD (112 atoms): 855 s on 16 vCPUs (AMD EPYC).", "r²SCAN+rVV10 single point on a slab in our DFT code, with a search for lower electronic states, 4 runs (110 to 112 atoms): 174 to 350 s each on 16 vCPUs (AMD EPYC, Intel Xeon).", "optB88-vdW single point on a slab in our DFT code, with a search for lower electronic states, 4 runs (110 to 112 atoms): 42 to 161 s each on 16 vCPUs (AMD EPYC, Intel Xeon).", "RPBE single point on a slab in our DFT code, with a search for lower electronic states, 4 runs (110 to 112 atoms): 32 to 61 s each on 16 vCPUs (AMD EPYC, Intel Xeon).", "rev-vdW-DF2 force constants of an adsorbate by finite differences in our DFT code (112 atoms): 338 s on 16 vCPUs (AMD EPYC).", "rev-vdW-DF2 relaxation with a molecule's height held in our DFT code, with the learned potential PET-MAD choosing the steps, 2 runs (112 atoms): 116 to 163 s each on 16 vCPUs (Intel Xeon)."]}